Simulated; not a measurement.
{"formula": "C6H12N2O3", "space_group": "P-1", "property": "Bader charges", "method": {"name": "r²SCAN+rVV10, with Bader's analysis of the density", "program": "our DFT code", "known_error": "In our tests on over 100 crystals, our DFT code's and VASP's mean charges of an element differed by 0.01 e in the median, and by about 0.3 e at most, in perchlorates, where our DFT code's match a calculation with all the electrons."}, "notes": ["Sites are numbered by element in the order of the structure's list, and are given only where an element's atoms differ by 0.05 e or more.", "A Bader charge is not an oxidation state: in a salt it's usually smaller, and in an alloy it also counts how the atoms share the space.", "Our own script averages the atoms' charges, and gives any maximum of the density on a bond between two like atoms of a non-metal or metalloid to those atoms.", "The remaining notes are on the crystal's structure and ground state.", "In a crystal of molecules, the gap in r²SCAN+rVV10 was typically 35 to 45% narrower than by G₀W₀ in our tests."], "structure": {"cell": {"a": 6.855, "b": 7.277, "c": 8.873, "alpha": 98.18, "beta": 104, "gamma": 116.31}, "sites": [["C", "2i", 0.0436, 0.3199, 0.1518], ["C", "2i", 0.1487, 0.3376, 0.0163], ["C", "2i", 0.1658, 0.2344, 0.268], ["C", "2i", 0.2915, 0.2288, 0.0437], ["C", "2i", 0.3324, 0.7383, 0.6313], ["C", "2i", 0.4321, 0.0854, 0.249], ["H", "2i", 0.0205, 0.2617, 0.8941], ["H", "2i", 0.0363, 0.6898, 0.4749], ["H", "2i", 0.0439, 0.0972, 0.2969], ["H", "2i", 0.0733, 0.474, 0.2162], ["H", "2i", 0.1428, 0.7902, 0.8967], ["H", "2i", 0.2566, 0.9633, 0.5655], ["H", "2i", 0.2645, 0.5026, 0.0217], ["H", "2i", 0.2889, 0.3577, 0.3814], ["H", "2i", 0.3673, 0.365, 0.6485], ["H", "2i", 0.3457, 0.9683, 0.3091], ["H", "2i", 0.396, 0.2423, 0.7726], ["H", "2i", 0.4633, 0.0039, 0.1517], ["O", "2i", 0.2665, 0.5472, 0.6226], ["O", "2i", 0.4001, 0.2503, 0.6637], ["O", "2i", 0.3983, 0.1978, 0.9579], ["N", "2i", 0.2035, 0.8034, 0.5424], ["N", "2i", 0.2884, 0.1686, 0.1797]], "relaxed_in": "r²SCAN+rVV10", "starting_structure": "a measured one from the Crystallography Open Database"}, "values": {"mean_charges_e": {"C": 0.63, "H": 0.23, "O": -1.27, "N": -1.33}, "charges_of_unlike_sites_e": {"C1": 0.01, "C2": -0.02, "C3": 0.35, "C4": 1.5, "C5": 1.56, "C6": 0.35, "H1": 0.03, "H2": 0.5, "H3": 0.03, "H4": 0.03, "H5": 0.03, "H6": 0.51, "H7": 0.09, "H8": 0.05, "H9": 0.63, "H10": 0.07, "H11": 0.63, "H12": 0.13, "N1": -1.36, "N2": -1.31}, "mean_basin_volumes_Å3": {"C": 7.3, "H": 4.9, "O": 17.9, "N": 13.6}}, "ground_state": {"method": "r²SCAN+rVV10", "program": "our DFT code", "energy_above_hull_meV_per_atom": 101, "magnetic_order": "none"}, "notes_on_the_results": {"notes": ["The remaining notes are on the crystal's structure and ground state.", "Its volume ends 6% smaller than in the measured structure from which it began. The calculation leaves out thermal and zero-point expansion."]}, "run_times": {"this_property": ["Our DFT code, r²SCAN+rVV10 single point with Bader charges (46 atoms, 120 k-points): 39 s on 16 vCPUs (Intel Xeon)."]}}